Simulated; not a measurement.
{"formula": "BaSrAs2", "space_group": "P-62m", "property": "spin–orbit splittings at the band edges", "method": {"name": "r²SCAN with spin–orbit coupling", "program": "dft", "known_error": "In our tests on 11 semiconductors with no atom heavier than tellurium, r²SCAN's split-off energies were typically 5% under the measured ones (in Carrier and Wei, arXiv:cond-mat/0403409), while its gaps are usually too narrow, and its spin splittings have had only one test against measurement (Sakano et al., arXiv:1205.3005)."}, "notes": ["The bands, and so the gap, were made self-consistent with spin–orbit coupling, with no atom moved."], "caution": "Some of these results are doubtful; see the notes after them.", "structure": {"cell": {"a": 8.555, "c": 6.297}, "sites": [["Ba", "3f", 0.3098, 0, 0], ["Sr", "3g", 0.6481, 0, 0.5], ["As", "2e", 0, 0, 0.3056], ["As", "4h", "1/3", "2/3", 0.2092]], "relaxed_in": "r²SCAN+rVV10", "starting_structure": "a calculated one from the Open Quantum Materials Database"}, "values": {"r²SCAN_gap_without_the_coupling_eV": 0.34, "r²SCAN_gap_with_the_coupling_eV": 0.26, "valence_top_at": "Γ", "conduction_bottom_at": "A", "valence_spin_splitting_meV": 0, "valence_spin_splitting_coefficient_α_eV_Å": 0.08, "conduction_spin_splitting_meV": 0, "conduction_spin_splitting_coefficient_α_eV_Å": "under 0.05"}, "ground_state": {"method": "r²SCAN+rVV10", "program": "dft", "energy_above_hull_meV_per_atom": 41, "magnetic_order": "none"}, "notes_on_the_results": {"notes": ["r²SCAN's gap with the coupling, 0.26 eV, is well under HSE06's with spin–orbit coupling, 0.58, which can make the spin splittings many times too large.", "Without the coupling, neither edge is a threefold level that lies clear of the other bands, so no split-off energy is given.", "Spins at the valence edge: the band's two branches lie within 1 meV of each other. Near Γ they part by 2αk, with a linear coefficient α of 0.08 eV Å along [0 0 1] and next to nothing across it. The two branches carry next to no spin.", "Spins at the conduction edge: the band's two branches lie within 1 meV of each other. Near A they have no splitting that is linear in k, or one with a coefficient under 0.05 eV Å.", "The remaining notes are on the crystal's structure and ground state.", "Another structure of this formula, one from OQMD in space group P-62m too but with its atoms arranged differently, lies 38 meV per atom below the crystal.", "In r²SCAN+rVV10, a gap as narrow as this crystal's is often half the real one, or less."]}, "run_times": {"this_property": ["r²SCAN single point, 2 runs (12 atoms): 15 s (36 k-points) and 24 s (150 k-points) on 4 vCPUs (AMD EPYC).", "r²SCAN single point with band energies (12 atoms, 80 k-points, bands at 64 k-points): 20 s on 16 vCPUs (AMD EPYC).", "r²SCAN single point with band energies (12 atoms, 80 k-points, bands at 12 k-points): 24 s on 4 vCPUs (AMD EPYC).", "r²SCAN+SOC single point with band energies (12 atoms, 80 k-points, with a search for the band edges over many further k-points): 68 s on 16 vCPUs (AMD EPYC).", "Together these used 28 vCPU-minutes."]}}